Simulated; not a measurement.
{"formula": "C9H9ClN4O", "space_group": "P-1", "property": "spin–orbit splittings at the band edges", "method": {"name": "r²SCAN with spin–orbit coupling", "program": "dft", "known_error": "In our tests on 11 semiconductors with no atom heavier than tellurium, r²SCAN's split-off energies were typically 5% under the measured ones (in Carrier and Wei, arXiv:cond-mat/0403409), while its gaps are usually too narrow, and its spin splittings have had only one test against measurement (Sakano et al., arXiv:1205.3005)."}, "notes": ["The bands, and so the gap, were made self-consistent with spin–orbit coupling, with no atom moved.", "The crystal has an inversion, which with time reversal keeps every level twofold, so no band's spins are split.", "Coordinates of k are in the reciprocal axes of the conventional cell.", "The remaining notes are on the crystal's structure and ground state.", "In a crystal of molecules, the gap in r²SCAN+rVV10 was typically 35 to 45% narrower than by G₀W₀ in our tests."], "values": {"r²SCAN_gap_without_the_coupling_eV": 3.65, "r²SCAN_gap_with_the_coupling_eV": 3.65, "valence_top_at": "near k = (0.28, 0.53, −0.42)", "conduction_bottom_at": "zone-boundary point k = (0.5, −0.5, 0.5)", "valence_spin_splitting_meV": 0, "valence_spin_splitting_coefficient_α_eV_Å": 0, "conduction_spin_splitting_meV": 0, "conduction_spin_splitting_coefficient_α_eV_Å": 0}, "structure": {"cell": {"a": 3.844, "b": 11.478, "c": 11.678, "alpha": 116.84, "beta": 91.25, "gamma": 93.46}, "sites": [["C", "2i", 0.0447, 0.1462, 0.3319], ["C", "2i", 0.0568, 0.0858, 0.4193], ["C", "2i", 0.1204, 0.1717, 0.1546], ["C", "2i", 0.1377, 0.5973, 0.8676], ["C", "2i", 0.1569, 0.6147, 0.757], ["C", "2i", 0.2455, 0.4831, 0.865], ["C", "2i", 0.2849, 0.5185, 0.646], ["C", "2i", 0.3757, 0.3883, 0.7545], ["C", "2i", 0.3978, 0.4053, 0.6446], ["H", "2i", 0.0532, 0.8507, 0.4902], ["H", "2i", 0.0361, 0.6709, 0.9537], ["H", "2i", 0.0883, 1.0103, 0.6246], ["H", "2i", 0.1675, 0.9056, 0.0926], ["H", "2i", 0.2306, 0.4674, 0.9494], ["H", "2i", 0.3257, 0.0708, 0.4382], ["H", "2i", 0.292, 0.5327, 0.5608], ["H", "2i", 0.5027, 0.3325, 0.5584], ["H", "2i", 0.4586, 0.0141, 0.8905], ["O", "2i", 0.2116, 0.1537, 0.0478], ["N", "2i", 0.0481, 0.7283, 0.7541], ["N", "2i", 0.0946, 0.7453, 0.645], ["N", "2i", 0.1747, 0.0919, 0.2126], ["N", "2i", 0.3394, 0.9756, 0.1601], ["Cl", "2i", 0.49, 0.7529, 0.2436]], "relaxed_in": "r²SCAN+rVV10", "starting_structure": "a measured one from the Crystallography Open Database"}, "ground_state": {"method": "r²SCAN+rVV10", "program": "dft", "energy_above_hull_meV_per_atom": 288, "magnetic_order": "none"}, "notes_on_the_results": {"notes": ["Without the coupling, neither edge is a threefold level that lies clear of the other bands, so no split-off energy is given.", "The remaining notes are on the crystal's structure and ground state.", "Its volume ends 8% smaller than in the measured structure from which it began. The calculation leaves out thermal and zero-point expansion."]}, "run_times": {"this_property": ["r²SCAN single point, 2 runs (48 atoms): 6 s (20 k-points) and 16 s (90 k-points) on 16 vCPUs (AMD EPYC).", "r²SCAN single point with band energies, 2 runs (48 atoms, 20 k-points): 9 s (bands at 38 k-points) and 21 s (bands at 105 k-points) on 16 vCPUs (AMD EPYC).", "r²SCAN+SOC single point with band energies (48 atoms, 20 k-points, with a search for the band edges over many further k-points): 15 s on 16 vCPUs (AMD EPYC).", "Together these used 18 vCPU-minutes."]}}